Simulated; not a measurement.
{"formula": "Ca3ScNi8", "space_group": "R3m", "property": "relaxed structure and formation energy", "method": {"name": "r²SCAN", "program": "dft", "known_error": "On magnetic metals in our tests, it missed measured formation enthalpies by 0.08 eV per atom and volumes by 2% on average. Its competing phases and elements may have used any of our builds. Put on one zero, their energies agreed within 0.13 meV per atom in nine of ten, but about one magnetic run in fifty ended in another state."}, "notes": ["A learned potential took the relaxation's first steps, and DFT finished it. No distortion of lower symmetry was looked for, except any that an order of spins or orbitals brings, so the crystal may be unstable against one.", "The hull is built from a list of measured and predicted phases of these elements, in the same method. Most of those were relaxed by a learned potential and then loosely by DFT, which in a few left the potential's cell as it was.", "In our tests the cohesive energies of 22 transition metals missed by 0.4 eV per atom on average, and a compound carries its elements' errors in proportion.", "The states at the Fermi level are averaged over about 0.1 eV.", "A label such as Ca1 counts that element's sites, in the structure's order.", "The formation energy is relative to fcc Ca, hcp Sc (ferromagnetic in r²SCAN, unlike the real metal; the moments lower that metal by about 40 meV per Sc atom) and ferromagnetic fcc Ni.", "Our list of phases has no other structure of this formula, so none was compared."], "caution": "Some of these results are doubtful; see the notes after them.", "structure": {"cell": {"a": 4.985, "c": 24.406}, "sites": [["Ca", "3a", 0, 0, 0], ["Ca", "3a", 0, 0, 0.1249], ["Ca", "3a", 0, 0, 0.4989], ["Sc", "3a", 0, 0, 0.6241], ["Ni", "3a", 0, 0, 0.3114], ["Ni", "3a", 0, 0, 0.8119], ["Ni", "9b", 0.1649, 0.8351, 0.8979], ["Ni", "9b", 0.1693, 0.8307, 0.3924]], "relaxed_in": "r²SCAN", "before_relaxation": {"source": "a calculated one from the Alexandria database", "space_group": "R3m", "cell": {"a": 5.039, "c": 24.625}, "sites": [["Ca", "3a", 0, 0, 0], ["Ca", "3a", 0, 0, 0.1248], ["Ca", "3a", 0, 0, 0.4991], ["Sc", "3a", 0, 0, 0.6244], ["Ni", "3a", 0, 0, 0.3115], ["Ni", "3a", 0, 0, 0.812], ["Ni", "9b", 0.1651, 0.8349, 0.8979], ["Ni", "9b", 0.1692, 0.8308, 0.3925]]}}, "values": {"formation_energy_eV_per_atom": -0.191, "energy_above_hull_meV_per_atom": 25, "cohesive_energy_eV_per_atom": 4.15, "band_gap_eV": 0.0, "states_at_fermi_level_per_eV_per_atom": 0.94, "unenhanced_sommerfeld_coefficient_mJ_per_K2_per_mol_of_atoms": 2.23, "density_g_per_cm3": 6.02, "volume_Å3_per_atom": 14.59, "magnetic_order": "ferromagnetic", "kind_of_order_is_decided_in_this_method": false, "net_moment_μB_per_formula_unit": 1.31, "dimensions_of_bonding": 3, "is_polar": true, "nearest_neighbours_Å": {"Ni–Ni": 2.44, "Sc–Ni": 2.86, "Ca–Ni": 2.87}, "neighbours": {"Ca1": "12 Ni (3 at 2.87, 6 at 2.88 and 3 at 2.93 Å), 1 Ca at 3.05 Å and 3 Sc at 3.06 Å", "Ca2": "12 Ni (3 at 2.92 and 9 at 2.97 Å) and 4 Ca (3 at 3.04 and 1 at 3.05 Å)", "Ca3": "12 Ni (3 at 2.92, 6 at 2.96 and 3 at 2.98 Å), 3 Ca at 3.04 Å and 1 Sc at 3.06 Å", "Sc": "12 Ni (3 at 2.86, 6 at 2.89 and 3 at 2.92 Å) and 4 Ca at 3.06 Å", "Ni1": "6 Ni (3 at 2.44 and 3 at 2.46 Å), 3 Sc at 2.92 Å and 3 Ca at 2.93 Å [icosahedron]", "Ni2": "6 Ni (3 at 2.53 and 3 at 2.54 Å) and 6 Ca at 2.92 Å [icosahedron]", "Ni3": "6 Ni at 2.44 to 2.53 Å, 4 Ca (1 at 2.87, 2 at 2.96 and 1 at 2.97 Å) and 2 Sc at 2.89 Å [icosahedron]", "Ni4": "6 Ni at 2.45 to 2.54 Å, 1 Sc at 2.86 Å and 5 Ca (2 at 2.88, 2 at 2.97 and 1 at 2.98 Å) [icosahedron]"}, "lowest_mixture_of_other_formulas": [{"formula": "CaSc2Ni9", "space_group": "R-3m", "share_of_atoms": 0.5, "formation_energy_eV_per_atom": -0.313, "structure_is_from": "OQMD"}, {"formula": "CaNi", "space_group": "R-3m", "share_of_atoms": 0.25, "formation_energy_eV_per_atom": -0.114, "structure_is_from": "Alexandria"}, {"formula": "CaNi2", "space_group": "Fd-3m", "share_of_atoms": 0.25, "formation_energy_eV_per_atom": -0.121, "structure_is_from": "the Materials Project"}], "energy_above_that_mixture_meV_per_atom": 25}, "notes_on_the_results": {"notes": ["The relaxed crystal is itself among the listed phases, one from Alexandria.", "The magnetic order is undecided, since the lowest states are too close to rank with confidence. DFT often gives a metal weak moments that the real one lacks, so this one's may not be real."]}, "run_times": {"relaxation_and_ground_state": ["The learned potential PET-OMat, first guess at the structure, which DFT may not use (12 atoms): 11 s on 4 vCPUs (AMD EPYC).", "r²SCAN single point, 11 runs (12 atoms): from 16 s (64 k-points, spin-polarised) to 64 s (256 k-points, spin-polarised, light settings) on 4 vCPUs (AMD EPYC), summing to 6.8 min.", "r²SCAN single point, 2 runs (12 atoms, spin-polarised): 20 s (256 k-points, light settings) and 21 s (500 k-points) on 16 vCPUs (AMD EPYC).", "r²SCAN relaxation (12 atoms, 256 k-points, spin-polarised, 4 steps): 20 s on 16 vCPUs (AMD EPYC).", "r²SCAN single point with band energies (12 atoms, 500 k-points, bands at 150 k-points, spin-polarised): 39 s on 16 vCPUs (AMD EPYC).", "Together these used 55 vCPU-minutes."]}}